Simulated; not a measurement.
{"film": "amorphous MgSiO₃", "guest": "Be", "method": "Plane-wave PAW DFT in our DFT code, at Γ, in fixed periodic cells with one added atom of the guest. Many starts were proposed by a learned potential, and r²SCAN found every structure here, with a cutoff of 330 eV, coarse grids and a held total spin. Energies are single points at those structures, with a free spin and the program's search for lower electronic states, in r²SCAN, r²SCAN+rVV10 and PBEsol at 570 eV, and in HSE06 and DD-PBE0 at 510 eV. (The cutoffs are smooth, and the program's warnings quote their upper ends, 10% higher.) Another method may prefer another site, spin or path than r²SCAN's. DD-PBE0 is PBE0 with 1/ε∞ of exact exchange, here 0.4. A full shell with a wide gap was tested for a magnetic state only in r²SCAN. There is no spin–orbit coupling, and no thermal or zero-point term. A cell's highest filled and lowest empty Kohn–Sham levels are given where they lie at the guest, shifted for its images, which can put them outside the gap.", "cells": "The film is modelled by 5 periodic cells, with no surface, which were chosen from 8 for a low energy and a wide gap. They were quenched from the melt, with springs to keep hot anions from pairing: 5 by the learned potential NEP89, under 1 GPa, at a median of about 9 K/ps. The learned potential PET-MAD-S 1.6 then annealed each briefly and kept whichever of 210 or more local disturbances lowered it, and r²SCAN+rVV10 relaxed it to zero stress. This record uses 2 of them.", "check_against_measurements": "We found no measured energy of solution or charge level to check these against. Ten ions' bonds in silica, two silicate glasses and As₂Se₃ were a mean of 3.7% from those in X-ray absorption, and mostly too long, which missed our mark of 3%. The measured ions have compensating charges nearby, which these lack, and six are in a glass of another composition.", "known_errors": "Cells scatter by a median 0.14 eV, and in 10 trials another seed's first search moved the stablest energy by a mean of 0.15 eV (each about 6% of a typical one), and at worst by 0.65 eV. In cells four times as large, 9 energies at charge +1 moved by a mean of 0.02 eV (about 1%), 16 at +2 by 0.10 eV (2%), and 10 at higher charges by 0.25 eV (5%), and at worst by 0.53 eV. About a tenth of charged sites have a potential that is centred away from the guest, and can be further off. VASP's r²SCAN, at the same structures, differed from 21 energies of solution by a mean of 0.04 eV (1.5%). A search twice as hard found a site over 0.1 eV lower for 16 of 81 charges, and ended that much higher for 3. Real films have rarer and deeper sites, and other defects, than a few small cells do, and their density may differ.", "film_alone": {"atoms_in_a_cell": {"Mg": 22, "O": 66, "Si": 22}, "density_g_per_cm3": 2.81, "r²SCAN_permittivity_at_Γ_as_a_median_of_three_cells": {"static": 7.14, "optical": 2.53}, "gap_at_Γ_eV": {"r²SCAN": 4.49, "r²SCAN+rVV10": 4.39, "PBEsol": 3.8, "HSE06": 5.57, "DD-PBE0": 7.84}}, "definitions": "An energy of solution is that of moving one atom from its own crystal (hcp Be, relaxed in each semilocal method on a dense mesh), or from the vacuum, to the lowest site found in a cell. Any electrons go to or from the middle of that method's gap. A real contact sets another Fermi level, and each eV higher adds the charge × 1 eV, so a negative energy needn't mean that the metal dissolves. A charge is the whole cell's, and needn't be the guest's oxidation state. Its images are corrected by Kumagai and Oba's scheme. Charges from 0 to +2 were tried. A learned potential relaxed over 100 starts in a cell, in its voids and its bonds, and at each charge r²SCAN relaxed the lowest few and some others. In cell 1 r²SCAN also started from low sites found there for Cu. In cell 2 r²SCAN also started from low sites found there for Cu. The guest replaces no atom, so a slow reaction with the film could end lower. A charge has values only if r²SCAN leaves no loose electron, hole or spin in the film in at least half of the cells, though the film's own bonds may take up or give a pair of electrons. A level under 0 or over the gap lies in a band. Two of the film's atoms count as bonded up to 0.33 Å over their covalent radii's sum, unless both are Si, Ge, B or P and they share two or more N, O or C neighbours. A bond is listed as broken or made only if their distance also changes by over 0.5 Å, and a metal's contacts with metals, Si or Ge aren't listed.", "stablest_charge_at_mid-gap": {"r²SCAN": "+2", "r²SCAN+rVV10": "+2", "PBEsol": "+2", "HSE06": "+2", "DD-PBE0": "+2"}, "its_mean_energy_of_solution_eV": {"from_its_crystal": {"r²SCAN": -2.75, "r²SCAN+rVV10": -2.89, "PBEsol": -2.76}, "from_the_free_atom": {"r²SCAN": -6.55, "r²SCAN+rVV10": -6.77, "PBEsol": -6.74, "HSE06": -6.99, "DD-PBE0": -7.44}}, "mean_charge_levels_over_the_valence_edge_eV": {"r²SCAN": {"+2/0": 3.51}, "r²SCAN+rVV10": {"+2/0": 3.48}, "PBEsol": {"+2/0": 3.15}, "HSE06": {"+2/0": 4.36}, "DD-PBE0": {"+2/0": 5.76}}, "methods_agree_on": {"the_stablest_charge": true, "the_sign_from_its_crystal": true, "the_sign_from_the_free_atom": true}, "by_charge": {"0": {"mean_from_its_crystal_eV": {"r²SCAN": -0.23, "r²SCAN+rVV10": -0.31, "PBEsol": -0.25}, "mean_from_the_free_atom_eV": {"r²SCAN": -4.03, "r²SCAN+rVV10": -4.2, "PBEsol": -4.23, "HSE06": -3.85, "DD-PBE0": -3.75}, "r²SCAN_lowest_sites": {"cell 1": {"from_its_crystal_eV": -0.02, "film's_bonds_changed": {"broken": {"Mg–O": 7, "Si–O": 2}, "made": {"Mg–O": 6, "Si–O": 1}}, "neighbours_Å": "O 1.56, O 1.59, O 1.61, O 1.82", "guest's_Bader_charge_e": 1.76, "cell's_moment_μB": 0, "atoms_within_3.6_Å_of_the_guest_xyz": "O -1.24 -0.64 0.70; O 0.99 0.85 0.90; O 0.59 -0.81 -1.27; O -0.54 1.33 -1.12; Si 0.55 0.56 -2.14; Si 1.93 -0.26 1.72; Si -2.06 0.35 1.65; O 1.05 -1.60 2.19; Si -1.53 2.46 -0.44; O 2.84 -0.87 0.29; O -2.45 1.63 0.66; Mg -1.29 -2.61 0.79; O 1.99 1.26 -2.19; O -1.30 0.72 3.02; Mg 1.38 3.06 0.66; Mg 1.69 -2.31 -2.05; O -0.61 3.51 0.37; O -0.14 0.36 -3.57"}, "cell 2": {"from_its_crystal_eV": -0.45, "film's_bonds_changed": {"broken": {"Mg–O": 3, "Si–O": 2}, "made": {"Mg–O": 1}}, "neighbours_Å": "O 1.53, O 1.58, O 1.61", "guest's_Bader_charge_e": 1.76, "cell's_moment_μB": 0, "highest_filled_level": {"over_the_film's_valence_edge_eV": 0.87, "share_on_the_guest": 0.01}, "atoms_within_3.6_Å_of_the_guest_xyz": "O -0.30 -0.36 1.45; O 0.26 -1.14 -1.06; O -0.23 1.43 -0.70; Si -1.35 1.72 -1.89; Mg -2.14 -0.96 1.71; O -2.18 0.29 -1.93; Mg -0.76 1.35 2.50; O 1.17 2.10 1.74; Si 1.35 -2.28 -1.36; Mg -0.88 -1.08 -2.71; Mg 0.54 3.21 0.04; Mg 0.40 -1.67 2.94; O 2.82 -1.76 -0.84"}}}, "+2": {"mean_from_its_crystal_eV": {"r²SCAN": -2.75, "r²SCAN+rVV10": -2.89, "PBEsol": -2.76}, "mean_from_the_free_atom_eV": {"r²SCAN": -6.55, "r²SCAN+rVV10": -6.77, "PBEsol": -6.74, "HSE06": -6.99, "DD-PBE0": -7.44}, "r²SCAN_lowest_sites": {"cell 1": {"from_its_crystal_eV": -2.05, "charge_correction_in_that_eV": 0.95, "film's_bonds_changed": {"broken": {"Mg–O": 7}, "made": {"Mg–O": 6}}, "neighbours_Å": "O 1.52, O 1.53, O 1.53", "guest's_Bader_charge_e": 1.76, "cell's_moment_μB": 0, "atoms_within_3.6_Å_of_the_guest_xyz": "O -0.22 -0.23 -1.48; O 0.07 1.46 0.45; O 0.57 -0.94 1.07; Si 1.86 -0.36 1.93; Si -1.21 2.13 1.21; Mg -1.55 1.35 -1.84; O -1.71 -2.12 0.63; Si 0.62 -1.23 -2.46; Mg 1.96 2.11 0.03; Mg 1.32 -2.71 0.33; O -2.95 -0.30 -0.80; O 2.63 0.94 1.43; O -1.57 1.19 2.50; Mg -1.32 -0.93 2.75; O -2.33 2.22 -0.02; O 1.24 -2.50 -1.70; O 0.24 2.60 -2.21; Si -3.02 -1.82 -0.34; O 1.83 -0.25 -3.03"}, "cell 2": {"from_its_crystal_eV": -3.45, "charge_correction_in_that_eV": 0.51, "film's_bonds_changed": {"broken": {"Mg–O": 22, "Si–O": 1}, "made": {"Mg–O": 20, "Si–O": 1}}, "neighbours_Å": "O 1.54, O 1.56, O 1.61", "guest's_Bader_charge_e": 1.77, "cell's_moment_μB": 0, "atoms_within_3.6_Å_of_the_guest_xyz": "O 0.28 0.33 1.48; O 0.17 1.03 -1.16; O -0.58 -1.41 -0.51; Mg -1.56 -0.58 -2.18; Si 1.64 0.23 2.34; Si -0.85 -2.89 0.15; Si 1.00 2.19 -1.93; O 0.47 -1.13 -2.98; O -2.86 1.20 -0.92; O -1.47 -2.58 1.63; O 2.23 -1.30 2.21"}}}}, "charges_with_no_value": {"+1": "In r²SCAN an electron lies in the film, away from the guest, in most or all of the cells."}, "run_times": ["the guest's starting places, by geometry alone, 2 runs: 10 to 11 s each on 4 vCPUs (AMD EPYC 9755).", "relaxations with a learned potential, and not DFT, 12 runs (111 atoms): 4 to 24 s each on one shared H100.", "relaxations at each charge, in r²SCAN at the searches' cutoff, in our DFT code, 2 runs (111 atoms): 39 to 46 s each on one H100.", "relaxations at each charge, in r²SCAN at the searches' cutoff, in our DFT code, 5 runs (111 atoms): 29 to 91 s each on 4 vCPUs (AMD EPYC 9755).", "single points in r²SCAN, then r²SCAN+rVV10, then PBEsol, with the search for lower states, in our DFT code, 6 runs (110 to 111 atoms): 44 to 131 s each on 8 vCPUs (AMD EPYC, AMD EPYC 9755).", "single points in HSE06, then DD-PBE0, with the search for lower states, in our DFT code, 2 runs (110 atoms): 12 s each on one H200.", "relaxations of the film with the guest taken out, in r²SCAN at the searches' cutoff, in our DFT code, 3 runs (110 atoms): 188 to 315 s each on 4 vCPUs (AMD EPYC 9755).", "single points in r²SCAN, with the search for lower states, in our DFT code, 3 runs (110 atoms): 86 to 133 s each on 8 vCPUs (AMD EPYC 9755).", "single points in HSE06, then DD-PBE0, with the search for lower states, in our DFT code, 3 runs (111 atoms): 16 to 27 s each on one H100.", "single points in HSE06, then DD-PBE0, with the search for lower states, in our DFT code (111 atoms): 193 s on 16 vCPUs (Intel Xeon 6975P-C).", "the free atom in r²SCAN, in our DFT code (1 atoms): 161 s on 8 vCPUs (AMD EPYC).", "the free atom in r²SCAN+rVV10, in our DFT code (1 atoms): 165 s on 8 vCPUs (AMD EPYC).", "the free atom in PBEsol, in our DFT code (1 atoms): 28 s on 8 vCPUs (AMD EPYC).", "the free atom in HSE06, in our DFT code (1 atoms): 61 s on 8 vCPUs (AMD EPYC).", "the free atom in DD-PBE0, in our DFT code (1 atoms): 52 s on 8 vCPUs (AMD EPYC 9755).", "the guest's own crystal, relaxed in r²SCAN, in our DFT code (2 atoms): 19 s on 8 vCPUs (AMD EPYC).", "the guest's own crystal, relaxed in r²SCAN+rVV10, in our DFT code (2 atoms): 23 s on 8 vCPUs (AMD EPYC).", "the guest's own crystal, relaxed in PBEsol, in our DFT code (2 atoms): 16 s on 8 vCPUs (AMD EPYC)."]}